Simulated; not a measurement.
{"formula": "Sr3Pd4Bi2", "space_group": "C2/m", "property": "orbital make-up of the electronic states", "method": {"name": "r²SCAN+rVV10, with Löwdin's projections of the states", "program": "our DFT code", "known_error": "In our tests on 61 crystals, our DFT code and VASP agreed within 0.05 eV on a centre and 1 point on a share nine times in ten, but another choice of orbitals often changes a share by 10 to 60% of itself, and typically moves a centre by 0.1 eV, or by 0.3 for an early metal's d and 0.7 for a metal's p."}, "notes": ["Our DFT code projects the states on free atoms' orbitals, made orthogonal by Löwdin's method, and our own script averages over energy, so counts and shares are approximate.", "A shell's centre is the mean energy of the middle 80% of its filled states, over all its element's atoms, and its marks are the means around their 10% and 90% points. Its count includes its share of the bonds, so a formally empty shell has one too.", "Energies are from the Fermi level, and states are counted down to −12 eV, or −17 for Bi 6s and Bi 6p. A shell may have gaps between its marks, so its centre is a mean and needn't be a level. Weight in a distant band can pull a mark far out, and the centre too.", "Densities of states are of both spins, and are converged to about 5%, except beside narrow peaks and in dips. Those at the Fermi level are averaged over about 0.1 eV, so beside a steep edge they take in its tail.", "The rest of the states lies in shells that aren't named, such as most elements' outer s, or in no orbital, as between the atoms. Most metals' empty p shells aren't projected on, so their neighbours' counts and shares take in part of that weight.", "The empty d shell of Sr is projected on for the shares, and not for the counts.", "The d shell of Sr is wide enough to take in part of the neighbours' states, so its weight at the Fermi level can be too high.", "These states are calculated without spin–orbit coupling, which would split Bi 6p."], "values": {"filled_shells": {"Pd 4d": {"electrons_per_atom": 9.6, "centre_eV": -2.74, "lower_mark_eV": -4.1, "upper_mark_eV": -1.5}, "Bi 6s": {"electrons_per_atom": 1.8, "centre_eV": -11.27, "lower_mark_eV": -11.6, "upper_mark_eV": -6.3}, "Bi 6p": {"electrons_per_atom": 4.0, "centre_eV": -2.84, "lower_mark_eV": -4.9, "upper_mark_eV": -0.5}}, "states_at_the_fermi_level_per_eV_per_atom": 0.2, "mean_states_per_eV_per_atom_in_ranges_from_the_fermi_level": {"−1.5 to 0 eV": 0.56, "−0.3 to 0 eV": 0.28, "0 to 0.3 eV": 0.2, "0 to 1.5 eV": 0.38}, "shares_at_the_fermi_level_percent": {"Pd 4d": 31, "Bi 6p": 30, "Sr 4d": 23, "Bi 6s": 1, "the rest": 14}, "states_at_the_fermi_level_per_eV_per_atom_of_its_element": {"Sr 4d": 0.14, "Pd 4d": 0.14, "Bi 6s": 0.013, "Bi 6p": 0.27}}, "structure": {"cell": {"a": 10.851, "b": 4.71, "c": 9.059, "beta": 96.72}, "sites": [["Sr", "2a", 0, 0, 0], ["Sr", "4i", 0.3705, 0, 0.6158], ["Pd", "4i", 0.0795, 0, 0.6273], ["Pd", "4i", 0.2592, 0, 0.9137], ["Bi", "4i", 0.33, 0, 0.2194]], "relaxed_in": "r²SCAN+rVV10", "starting_structure": "a calculated one from the Alexandria database"}, "ground_state": {"method": "r²SCAN+rVV10", "program": "our DFT code", "energy_above_hull_meV_per_atom": 60, "magnetic_order": "none"}, "notes_on_the_results": {"notes": ["Within 1.5 eV of the Fermi level the density of states, per eV and atom and averaged over about 0.1 eV, is highest (0.74) at −1.25 eV. Within 1.5 eV of the Fermi level it is lowest (0.19) at +0.20 eV."]}, "run_times": {"this_property": ["Our DFT code, r²SCAN+rVV10 single point with density of states, 2 runs (9 atoms, 256 k-points, 1,800-point k-mesh for the density of states): 54 to 55 s each on 16 vCPUs (AMD EPYC).", "Of these, the runs added for the analysis of the shells (methods run: r²SCAN+rVV10) used 15 vCPU-minutes.", "Of these, the runs added for the analysis of the Fermi level (methods run: r²SCAN+rVV10) used 14 vCPU-minutes.", "A calculation may also rest on runs that weren't added for it."]}}